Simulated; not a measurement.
{"formula": "C13H8BBr9N6Pd", "space_group": "P-1", "property": "orbital make-up of the electronic states", "method": {"name": "r²SCAN+rVV10, with Löwdin's projections of the states", "program": "our DFT code", "known_error": "In our tests on 61 crystals, our DFT code and VASP agreed within 0.05 eV on a centre and 1 point on a share nine times in ten, but another choice of orbitals often changes a share by 10 to 60% of itself, and typically moves a centre by 0.1 eV, or by 0.3 for an early metal's d and 0.7 for a metal's p."}, "notes": ["Our DFT code projects the states on free atoms' orbitals, made orthogonal by Löwdin's method, and our own script averages over energy, so counts and shares are approximate.", "A shell's centre is the mean energy of the middle 80% of its filled states, over all its element's atoms, and its marks are the means around their 10% and 90% points. Its count includes its share of the bonds, so a formally empty shell has one too.", "Energies are from the valence-band top, and states are counted down to −12 eV. A shell may have gaps between its marks, so its centre is a mean and needn't be a level. Weight in a distant band can pull a mark far out, and the centre too.", "The shares of the highest filled and the lowest empty state are means over any states that are degenerate with them. Those within 0.3 eV can differ, since a flatter band nearby can outweigh that state.", "The rest of the states lies in shells that aren't named, such as most elements' outer s, or in no orbital, as between the atoms. Most metals' empty p shells aren't projected on, so their neighbours' counts and shares take in part of that weight.", "These states are calculated without spin–orbit coupling, which would split Br 4p.", "The remaining notes are on the crystal's structure and ground state.", "In a crystal of molecules, the gap in r²SCAN+rVV10 was typically 35 to 45% narrower than by G₀W₀ in our tests."], "caution": "Some of these results are doubtful; see the notes after them.", "values": {"filled_shells": {"Pd 4d": {"electrons_per_atom": 8.8, "centre_eV": -1.41, "lower_mark_eV": -4.6, "upper_mark_eV": -0.2}, "B 2p": {"electrons_per_atom": 1.8, "centre_eV": -5.4, "lower_mark_eV": -9.1, "upper_mark_eV": -2.8}, "C 2p": {"electrons_per_atom": 2.6, "centre_eV": -5.1, "lower_mark_eV": -9.3, "upper_mark_eV": -1.3}, "N 2p": {"electrons_per_atom": 3.3, "centre_eV": -5.5, "lower_mark_eV": -10.3, "upper_mark_eV": -1.0}, "H 1s": {"electrons_per_atom": 0.7, "centre_eV": -5.09, "lower_mark_eV": -8.1, "upper_mark_eV": -2.8}, "Br 4p": {"electrons_per_atom": 5.0, "centre_eV": -3.02, "lower_mark_eV": -6.3, "upper_mark_eV": -1.2}}, "shares_within_0.3_eV_of_the_valence_band_top_percent": {"Pd 4d": 55, "C 2p": 16, "N 2p": 11, "Br 4p": 9, "H 1s": 1, "the rest": 8}, "shares_within_0.3_eV_of_the_conduction_band_bottom_percent": {"C 2p": 43, "Pd 4d": 20, "Br 4p": 11, "N 2p": 9, "H 1s": 1, "B 2p": 1, "the rest": 16}, "shares_of_the_highest_filled_state_percent": {"Pd 4d": 54, "C 2p": 17, "N 2p": 11, "Br 4p": 9, "H 1s": 1, "the rest": 8}, "shares_of_the_lowest_empty_state_percent": {"C 2p": 42, "Pd 4d": 17, "Br 4p": 14, "N 2p": 7, "H 1s": 1, "B 2p": 1, "the rest": 19}}, "structure": {"cell": {"a": 10.136, "b": 10.27, "c": 12.521, "alpha": 102.07, "beta": 91.4, "gamma": 105.07}, "sites": [["Pd", "2i", 0.2207, 0.287, 0.166], ["B", "2i", 0.3092, 0.079, 0.3003], ["C", "2i", 0.0044, 0.8345, 0.6242], ["C", "2i", 0.0332, 0.2942, 0.0933], ["C", "2i", 0.0536, 0.9766, 0.6293], ["C", "2i", 0.058, 0.9734, 0.341], ["C", "2i", 0.1281, 0.426, 0.1075], ["C", "2i", 0.1854, 0.4835, 0.2169], ["C", "2i", 0.1835, 0.4853, 0.0131], ["C", "2i", 0.2422, 0.0153, 0.0046], ["C", "2i", 0.313, 0.915, 0.0037], ["C", "2i", 0.3488, 0.9268, 0.1135], ["C", "2i", 0.417, 0.5875, 0.6098], ["C", "2i", 0.4883, 0.7151, 0.5922], ["C", "2i", 0.4873, 0.5758, 0.7032], ["N", "2i", 0.1253, 0.1999, 0.3529], ["N", "2i", 0.164, 0.0806, 0.3323], ["N", "2i", 0.2356, 0.0825, 0.1066], ["N", "2i", 0.3014, 0.0267, 0.1743], ["N", "2i", 0.4057, 0.3148, 0.2619], ["N", "2i", 0.4061, 0.2271, 0.3301], ["H", "2i", -0.0017, 0.2329, 0.0111], ["H", "2i", 0.0347, 0.7281, 0.8431], ["H", "2i", 0.1229, 0.4665, 0.2846], ["H", "2i", 0.1327, 0.5641, 1.0017], ["H", "2i", 0.1642, 0.4063, 0.937], ["H", "2i", 0.2731, 0.5739, 0.234], ["H", "2i", 0.2931, 0.5361, 0.028], ["H", "2i", 0.3533, 0.0049, 0.3444], ["Br", "2i", 0.0681, 0.7911, 0.3117], ["Br", "2i", 0.0989, 0.6993, 0.594], ["Br", "2i", 0.1627, 0.0538, 0.8842], ["Br", "2i", 0.2264, 0.0751, 0.6028], ["Br", "2i", 0.2735, 0.4545, 0.5225], ["Br", "2i", 0.3525, 0.7944, 0.8842], ["Br", "2i", 0.4491, 0.8284, 0.1735], ["Br", "2i", 0.4355, 0.4386, 0.7818], ["Br", "2i", 0.4506, 0.7971, 0.4807]], "relaxed_in": "r²SCAN+rVV10", "starting_structure": "a measured one from the Crystallography Open Database"}, "ground_state": {"method": "r²SCAN+rVV10", "program": "our DFT code", "energy_above_hull_meV_per_atom": 415, "magnetic_order": "none"}, "notes_on_the_results": {"notes": ["What a shell has below the lowest energy that is counted, as in the 2s bands of N, O and F, is left out, so its count can be short. That limit may run through a band here, so the marks and centres of N 2p may depend on it."]}, "run_times": {"this_property": ["Our DFT code, r²SCAN+rVV10 single point with density of states (76 atoms, 3×3×3 k-mesh, 180-point k-mesh for the density of states): 19 min on 16 vCPUs (Intel Xeon)."]}}